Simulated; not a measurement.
{"formula": "Er3CuSnS7", "space_group": "P6_3", "property": "point defect", "of": {"defect": "V on Sn's site"}, "method": {"name": "HSE06 supercell at one k-point, with the atoms held where r²SCAN left them after a search in PBEsol, and corrected for its size", "program": "VASP 6.6.1, with our DFT code for the band gap and the permittivities, and pydefect 0.10.1 for the correction", "known_error": "Twelve levels of V to Ni in five semiconductors, none an oxide or halide, lay 0.2 eV too near the valence band on average and up to 0.75."}, "notes": ["Charges from +1 to −3 were calculated, in a supercell of 48 atoms whose images lie 9.6 Å apart. There, at one mean-value k-point, away from Γ, VASP relaxed 28 defect structures with PBEsol, and then, with r²SCAN, the best at each charge that the defect held. A relaxation stops, often at its first step in the second functional, once it is predicted to gain under 4 meV more in the first or 8 meV in the second, and that gain is counted. One that runs out of steps may have up to 50 meV left. The size correction (after Kumagai and Oba) uses a static permittivity of 14.8 to 16.1 by axis.", "Only the nearest neighbours are listed, so longer bonds may be left out.", "The remaining notes are on the crystal's structure and ground state.", "Er is calculated as trivalent, with its 4f electrons held in the core, so their moment and levels are left out. Its PAW file is pslibrary's, regenerated with an added f projector that was set by agreement with VASP.", "r²SCAN puts Cu's and Ag's filled d levels too high, so such a compound's gap is typically 0.6 to 1.1 eV too narrow, and can close.", "The ground state's values with spin–orbit coupling are our DFT code's without it, plus the changes that VASP finds in r²SCAN, since our DFT code can't add it with our PAW files that hold 4f electrons in the core."], "caution": "Some of these results are doubtful; see the notes after them.", "structure": {"cell": {"a": 9.634, "c": 6.234}, "sites": [["Er", "6c", 0.1553, 0.3604, 0], ["Cu", "2a", 0, 0, 0.1217], ["Sn", "2b", "1/3", "2/3", 0.4358], ["S", "2b", "1/3", "2/3", 0.8182], ["S", "6c", 0.0817, 0.5592, 0.2521], ["S", "6c", 0.1191, 0.2628, 0.5859]], "relaxed_in": "r²SCAN", "starting_structure": "a calculated one from the Materials Project"}, "values": {"host_band_gap_eV": 2.48, "stable_charges": [1, 0, -1, -3], "transition_levels": [{"charges": "+1/0", "above_valence_band_eV": 0.42, "below_conduction_band_eV": 2.06}, {"charges": "0/-1", "above_valence_band_eV": 0.94, "below_conduction_band_eV": 1.55}, {"charges": "-1/-3", "above_valence_band_eV": 2.3, "below_conduction_band_eV": 0.18}]}, "ground_state": {"method": "r²SCAN", "program": "our DFT code", "energy_above_hull_meV_per_atom": 31, "magnetic_order_without_4f_moments": "none"}, "notes_on_the_results": {"notes": ["VASP then ran HSE06 on five of the defect's structures and on the perfect cell, with the atoms held. Those are the states that were stable in r²SCAN or might become so, with any other spin that lay lowest in PBEsol but that neither of the two could hold, and the hybrid hasn't tested any other charge. The valence-band top is the perfect cell's highest level, moved by r²SCAN's step from its k-point to the true top, and the gap of 2.5 eV is HSE06's by our DFT code. These values leave out spin–orbit coupling, which narrows the ground state's gap by 0.02 eV. The 4f electrons of Er are held in the core, so any band edge, level or trapping that they would bring is left out.", "As the Fermi level rises through the gap, the defect's charge goes from +1 to 0, then −1, then −3. (+1/0) lies 0.42 eV above the valence-band top and 2.06 eV below the conduction-band bottom. (0/−1) lies 0.94 eV above the valence-band top and 1.55 eV below the conduction-band bottom. (−1/−3) lies 2.30 eV above the valence-band top and 0.18 eV below the conduction-band bottom. It takes more than one electron at once (negative U), and there the charge −2 lies 0.19 eV higher.", "Counting from the valence-band top, the study from r²SCAN's energies, in the same gap, has (+1/0) at 0.87 eV; (0/−1) at 1.23 eV; (−1/−3) at 2.26 eV.", "At a charge of +1, it has 4 S at 2.16 to 2.22 Å, where Sn had 4 S at 2.39 Å. At a charge of 0, with one unpaired electron and 86% of the atoms' spin on one V, it has 4 S at 2.22 to 2.28 Å, where Sn had 4 S at 2.39 Å. At a charge of −1, with two unpaired electrons and 92% of the atoms' spin on one V, it has 4 S at 2.30 to 2.34 Å, where Sn had 4 S at 2.39 Å. At a charge of −3, with two unpaired electrons and 91% of the atoms' spin on one V, it has 4 S at 2.30 to 2.40 Å, where Sn had 4 S at 2.39 Å, and lies 0.3 Å off the site, and one S atom has moved 0.7 Å towards the defect's site.", "Where V has a partly filled d or f shell, its levels are less sure, since its structures and spins come from semilocal functionals, and a hybrid too can misplace such a shell. That near the conduction-band bottom, and at so high a charge, (−1/−3) may not lie in the gap at all, given the error of the correction for the cell's size.", "In the study in r²SCAN, the last electron at a charge of −3 is bound hardly more deeply, if at all, than one that traps itself in the perfect crystal, which gains perhaps 0.24 eV with its self-interaction avoided. So it may belong or pass to the host, and that charge may not be stable. HSE06 often makes so wide a gap too narrow, by a few tenths of an eV or, in the widest, by over 2 eV, so levels may lie further from one edge or both than is given, and one just inside the true gap may be missed."]}, "run_times": {"this_property": ["Our DFT code, r²SCAN single point (24 atoms, 36 k-points): 29 s on 4 vCPUs (Intel Xeon).", "Our DFT code, HSE06 single point with band energies (24 atoms, 36 k-points, bands at 2 k-points): 4.6 min on 16 vCPUs (AMD EPYC).", "Our DFT code, r²SCAN single point with band energies (24 atoms, 45 k-points, bands at 4 k-points): 57 s on 4 vCPUs (Intel Xeon).", "Our DFT code, r²SCAN DFPT Γ-point phonons, permittivity and Born charges with their ground state (24 atoms, 45 k-points, 288-point k-mesh for the field's response in a reduced basis): 19 min on 16 vCPUs (AMD EPYC).", "pydefect, finite-size charge corrections, 34 runs: 2 to 3 s each on 4 vCPUs (AMD EPYC), summing to 78 s.", "Its runs, timed or not, include those on the perfect crystal, and the semilocal search for the defect's structures."]}}